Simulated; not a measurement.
{"property": "core-level binding energies and their shifts (XPS)", "surface": "aminated monoclinic HfO₂(001), with 3.8 bridging NH₂ and 3.8 bridging OH per nm²", "species": "XeF2 (xenon difluoride), after a reaction on the surface. It is split into Xe (with no bond to the surface) and 2 × F (bonded to the surface's Hf). Within the adsorbate 2 Xe–F bonds opened. Within the slab 1 Hf–N bond opened and 1 N–O bond formed.", "structure_from": "r²SCAN+rVV10 in our DFT code relaxed it, after a search with a learned potential. That search was for the whole adsorbate and met this product on the way, so other products may lie lower, and the barrier to it wasn't calculated. In that functional it lies at -3.44 eV from the clean slab and the free adsorbate.", "series": ["Core levels of the products of the adsorption of fluorinating gases on aminated monoclinic HfO₂(001), with 3.8 bridging NH₂ and 3.8 bridging OH per nm², changing the gas", "Core levels of the products of the adsorption of XeF2 on monoclinic HfO₂(001), changing how the surface is ended"], "slab": "The slab was cut from the bulk crystal, with 4 trilayers, of which the lowest is held. NH₃ was split on it, at places that were sought with the learned potential PET-MAD and ranked in r²SCAN+rVV10. Its back has the same ending, which is held too. Here its cell has 24 H, 8 N, 64 O, 32 Hf, Xe and 2 F in all, on 1.06 nm², which makes 0.95 of the added species per nm². The clean face is metastable, as a rearranged form of a slab of 128 atoms lies about 0.5 eV lower in r²SCAN+rVV10.", "definition": "A binding energy is the energy that takes one electron out of that atom's core shell, with the other electrons relaxed and the nuclei held, as in the main line of an X-ray photoelectron spectrum (XPS). It counts from the clean face's vacuum level, with the substrate's own lines held where they are on the clean face, as spectra are aligned in practice. A measured spectrum counts from the sample's Fermi level, and so lies several eV lower, so it's the distances between the lines here, the substrate's included, that compare with one. A shift is this line less the other, so that a positive one is a higher binding energy. Its initial-state part is the change in the depth of the shell's Kohn–Sham level without a hole, and its final-state part is the rest, which is negative where the hole is better screened. Satellites, multiplets and vibrations are left out.", "method": "Plane-wave PAW DFT in VASP 6.6.1, in r²SCAN, HSE06 and PBEsol, all on that one structure, with a cutoff of 450 eV, real-space projectors, Gaussian smearing of 0.05 eV, the Γ point, and the Coulomb kernel cut off across the vacuum. The PAW files are H, N_GW, O, Hf_sv_GW, Xe_GW and F. Each energy is the difference of two self-consistent total energies, with and without the hole (ΔSCF). The hole is spherical and has no spin, and the rest of the core is frozen. The runs have no spin. The electron leaves the slab. Our own classical correction turns the thin slab, with a hole in every cell, into a thick solid with one hole. It treats the hole as a charge in a layered dielectric (after Komsa and Pasquarello, Phys. Rev. Lett. 110, 095505, 2013), whose permittivity is the slab's own answer to a field in r²SCAN. With a hole the bands' fillings are held, with few or no empty bands, so VASP's warnings of too few bands and of their order are expected. The energy is minimised until a step gains under 3 meV, or for at most 16 steps (twice, if those still gain over 30), in PBEsol from the ground state's orbitals, and then in each other functional from the last one's. That aims at the state which grows out of the ground state, though where the hole pulls an empty level down, electrons can drift into it. Charges are Bader's, from critic2, and count the hole's own. They're only a rough guide to a shift, since a hole makes its atom's basin swell, and the border between two atoms of one element moves easily. So a species' gain of Bader electrons overstates what the hole draws from the slab, most of all where its atom is bonded to the surface. A bond here is a distance within about 0.4 Å of the sum of two covalent radii.", "scale": "The calculation gives only differences, so each functional is made to match one measured line of each element, which no shift depends on: F 1s at 694.31 eV in HF gas (as given by Beach, 1985); Xe 3d5/2 at 676.7 eV in Xe gas (as given by Schippers et al., 2014); Hf 4f7/2 at 14.2 eV from the Fermi level in hafnium (as given by the X-Ray Data Booklet), with HSE06 made to match r²SCAN on HfCl4 gas instead; O 1s at 539.9 eV in H2O gas (as given by Ozaki et al., 2016); N 1s at 405.52 eV in NH3 gas (as given by Jana and Herbert, 2023). ", "known_errors": "Our lab check was on OH, water and small molecules on oxides, half of them on TiO₂. r²SCAN missed 14 measured shifts between two lines of one element in one sample by 0.30 eV on average, or 11% of their mean size (HSE06 by 0.31 eV and PBEsol by 0.29 eV), and by 1.1 at most, and had the right sign in 14 of the 14 of 0.2 eV or more. It missed 4 distances between lines of unlike elements by 0.34 eV on average, or 0.16% (HSE06 by 0.26 eV and PBEsol by 0.53 eV), and by 0.5 at most. That met our own marks. It had no case like this one, with such a species on this sort of substrate, so these values' errors may be larger. A transition metal's own line in a compound is less sure: r²SCAN missed 6 measured shifts of Ti, Cr, Fe and Co between gases by 0.45 eV on average, or 18% (HSE06 by 0.30 eV). The scale of Hf is set in a metallic crystal, and carries over to other materials less well. On such scales r²SCAN's binding energies of gases were off from measurements by -0.1 to +0.1 eV for Sn, -1.2 to -0.3 eV for Ti, -1.1 to -0.3 eV for Cr, +0.3 to +0.4 eV for Fe and +0.2 to +0.9 eV for Co (at most 0.3%), and no other element was tested. A distance between such a line and another element's has that error too, and shifts between like compounds should be surer. On the molecules by which we chose the PAW files, r²SCAN's shifts differed on average from those of all-electron PySCF, whose whole core relaxes, by 0.03 eV for F (3%; 8 molecules; 0.01 eV in the final-state part alone), 0.04 eV for Xe (1%; 2 molecules; 0.05 eV in the final-state part alone), 0.04 eV for Hf (2%; 3 molecules; 0.25 eV in the final-state part alone), 0.03 eV for O (2%; 8 molecules; 0.05 eV in the final-state part alone) and 0.04 eV for N (1%; 8 molecules; 0.02 eV in the final-state part alone). In tests on a few insulators and semiconductors, a line moved by 0.03 eV on average and 0.16 at most with the holes twice as far apart, at the same coverage (21 holes, in PBEsol); by 0.03 eV on average and 0.10 at most with a thicker slab (9 holes, in PBEsol); by 0.01 eV on average and 0.08 at most with a finer k-mesh (15 holes, in PBEsol); by 0.03 eV on average and 0.13 at most with a cutoff of 600 eV and exact projectors (9 holes, in r²SCAN). Between our thin slabs of one compound, the distance of the substrate's own lines from each other varies by up to about 0.4 eV (0.7 in SrTiO₃). No shift of a surface species from a free molecule was checked against measurements, and such a one also has the error of the face's vacuum level. The lines are for this coverage, and include the field of the species in the other cells. In three PBEsol tests outside metals, a quarter of the coverage moved a line by 0.14 to 0.37 eV, or 14 to 27% of the species' change to the vacuum level. A line also depends on its structure: bonds 0.02 Å shorter moved one molecule's Hf 4f by 0.22 eV.", "not_calculated": "The lines of 1 further sort of atom in or beside the species.", "substrate": {"about": "Its own lines are of a hole on one atom near the clean slab's middle, which is only 5 Å under its outermost atoms, moved by their initial-state shifts to the mean of that element's atoms there.", "binding_energy_eV": {"Hf 4f7/2": {"r²SCAN": 20.8, "HSE06": 20.77, "PBEsol": 20.41}, "O 1s": {"r²SCAN": 534.71, "HSE06": 534.7, "PBEsol": 534.81}}, "standard_deviation_of_those_atoms'_levels_in_r²SCAN_eV": {"Hf": 0.02, "O": 0.16}, "electronic_permittivity_in_the_slab's_middle_in_r²SCAN": 4.3, "change_of_the_vacuum_level_from_the_clean_face's_in_r²SCAN_eV": 0.43}, "lines": [{"line": "F 1s", "atom": "F1", "which_is": "F, bonded to Hf of the surface", "atoms_like_it_with_itself": 2, "bond_lengths_ang": {"surface Hf": [2.01]}, "hydrogen_bonds": ["accepted from N, 2.00 Å from the H"], "height_over_the_clean_face's_outermost_heavy_atom_ang": 0.3, "binding_energy_eV": {"r²SCAN": 687.76, "HSE06": 687.66, "PBEsol": 687.82}, "shifts": [{"from": "free XeF2's F bonded to Xe", "eV": {"r²SCAN": -3.58, "HSE06": -3.56, "PBEsol": -3.64}, "initial-state_part_in_r²SCAN_eV": -2.52, "final-state_part_in_r²SCAN_eV": -1.06}], "in_r²SCAN": {"bader_charge_without_and_with_the_hole_e": [-0.76, -0.01], "species'_gain_of_bader_electrons_with_the_hole": 0.22, "range_of_the_like_atoms'_initial-state_shifts_from_this_one_eV": [0.0, 0.17], "correction_for_the_hole's_images_already_included_eV": 3.23}}, {"line": "Xe 3d5/2", "atom": "Xe2", "which_is": "Xe (which has no bond to the surface)", "atoms_like_it_with_itself": 1, "height_over_the_clean_face's_outermost_heavy_atom_ang": 3.3, "binding_energy_eV": {"r²SCAN": 674.96, "HSE06": 674.94, "PBEsol": 674.94}, "shifts": [{"from": "free XeF2's Xe bonded to 2 F", "eV": {"r²SCAN": -4.66, "HSE06": -4.89, "PBEsol": -4.54}, "initial-state_part_in_r²SCAN_eV": -3.85, "final-state_part_in_r²SCAN_eV": -0.81}], "in_r²SCAN": {"bader_charge_without_and_with_the_hole_e": [0.01, 0.97], "species'_gain_of_bader_electrons_with_the_hole": 0.09, "correction_for_the_hole's_images_already_included_eV": 3.89}}, {"line": "Hf 4f7/2", "atom": "Hf3", "which_is": "surface Hf bonded to 6 O and N, and to F of the species", "atoms_like_it_with_itself": 1, "bond_lengths_ang": {"O": [2.05, 2.13, 2.16, 2.34, 2.4, 2.41], "N": [2.4], "species F": [2.01]}, "height_over_the_clean_face's_outermost_heavy_atom_ang": -1.4, "binding_energy_eV": {"r²SCAN": 21.02, "HSE06": 21.0, "PBEsol": 20.62}, "shifts": [{"from": "the substrate's own line", "eV": {"r²SCAN": 0.22, "HSE06": 0.22, "PBEsol": 0.21}, "initial-state_part_in_r²SCAN_eV": 0.07, "final-state_part_in_r²SCAN_eV": 0.15}], "in_r²SCAN": {"bader_charge_without_and_with_the_hole_e": [2.68, 2.81], "correction_for_the_hole's_images_already_included_eV": 3.05}}, {"line": "O 1s", "atom": "O4", "which_is": "surface O bonded to N and 2 Hf", "atoms_like_it_with_itself": 1, "bond_lengths_ang": {"N": [1.44], "Hf": [2.18, 2.21]}, "height_over_the_clean_face's_outermost_heavy_atom_ang": -0.2, "binding_energy_eV": {"r²SCAN": 537.5, "HSE06": 537.55, "PBEsol": 537.51}, "shifts": [{"from": "the substrate's own line", "eV": {"r²SCAN": 2.79, "HSE06": 2.85, "PBEsol": 2.7}, "initial-state_part_in_r²SCAN_eV": 2.05, "final-state_part_in_r²SCAN_eV": 0.74}], "in_r²SCAN": {"bader_charge_without_and_with_the_hole_e": [-0.83, -0.47], "correction_for_the_hole's_images_already_included_eV": 3.14}}, {"line": "N 1s", "atom": "N5", "which_is": "surface N bonded to 2 H, O and Hf", "atoms_like_it_with_itself": 1, "bond_lengths_ang": {"H": [1.02, 1.02], "O": [1.44], "Hf": [2.35]}, "hydrogen_bonds": ["donated to O, 2.23 Å from the H"], "height_over_the_clean_face's_outermost_heavy_atom_ang": 0.1, "doubt": "Its energy was slow to settle, probably as electrons drifted into a level that the hole pulls down. So every functional's value may include some or all of that transfer, and a measured line may be split, or lie higher. ", "binding_energy_eV": {"r²SCAN": 406.17, "HSE06": 406.28, "PBEsol": 406.07}, "in_r²SCAN": {"bader_charge_without_and_with_the_hole_e": [-0.76, -0.91], "correction_for_the_hole's_images_already_included_eV": 3.17}}, {"line": "Hf 4f7/2", "atom": "Hf6", "which_is": "surface Hf bonded to 5 O and N, and to F of the species", "atoms_like_it_with_itself": 1, "bond_lengths_ang": {"O": [2.0, 2.11, 2.17, 2.26, 2.35], "N": [2.2], "species F": [2.0]}, "height_over_the_clean_face's_outermost_heavy_atom_ang": -1.1, "binding_energy_eV": {"r²SCAN": 20.63, "HSE06": 20.59, "PBEsol": 20.26}, "shifts": [{"from": "the substrate's own line", "eV": {"r²SCAN": -0.17, "HSE06": -0.18, "PBEsol": -0.15}, "initial-state_part_in_r²SCAN_eV": -0.42, "final-state_part_in_r²SCAN_eV": 0.25}], "in_r²SCAN": {"bader_charge_without_and_with_the_hole_e": [2.65, 2.8], "correction_for_the_hole's_images_already_included_eV": 3.06}}], "agreement_of_the_functionals": {"shifts_whose_sign_they_agree_on": 5, "shifts_whose_sign_they_disagree_on": 0, "their_mean_span": "0.13 eV, or 6% of the shifts' mean size"}, "clean_face's_top_atoms'_binding_energies_in_r²SCAN_eV": ["N bonded to 2 H and 2 Hf, 0.0 Å deep: 402.16", "Hf bonded to 5 O and N, 1.3 Å deep: 20.60", "O bonded to H and 2 Hf, 0.9 Å deep: 535.74", "Hf bonded to 6 O and N, 1.6 Å deep: 20.81", "O bonded to 2 Hf, 0.4 Å deep: 534.07", "O bonded to 3 Hf, 1.8 Å deep: 534.58", "O bonded to 4 Hf, 2.9 Å deep: 535.05"], "structure": {"about": "In Å, with z along the outward normal. The atoms with lines are numbered, and the rest of the species and the slab's nearest atoms follow.", "cell_ang": [[10.179, 0.0, 0.0], [0.0, 10.368, 0.0], [0.0, 0.0, 25.0]], "atoms": ["F1 0.00 0.00 0.00", "Xe2 -0.05 1.84 2.98", "Hf3 1.05 0.18 -1.70", "O4 1.96 4.27 -0.54", "N5 2.42 5.59 -0.20", "Hf6 -1.87 3.00 -1.47", "F -1.01 3.65 0.21", "H 3.44 5.60 -0.23", "H 2.10 5.77 0.75", "H 0.33 2.41 -0.54", "O -3.55 3.85 -0.79", "H -1.89 0.65 -0.05", "O -0.61 -0.87 -2.30", "O -0.74 4.59 -2.26", "O 0.22 2.14 -1.47", "O 2.03 -1.45 -0.70", "O -2.40 1.49 -2.94", "Hf 0.99 5.50 -2.06", "N -2.64 1.28 -0.34", "Hf 3.21 2.83 -1.64", "H -1.98 5.70 -0.06", "O 0.36 0.96 -3.79", "O -2.98 4.03 -3.27", "O 2.20 -1.19 -3.29", "N 2.47 1.40 -0.20", "O 2.68 1.43 -2.95", "H 1.88 1.60 0.59", "O 2.09 3.96 -3.20", "H 5.67 2.71 -0.99", "H -3.10 1.57 0.52", "H 0.68 7.78 -0.76"]}, "run_times": ["the ground state of a slab in VASP, in PBEsol and then r²SCAN and then HSE06, with its answer to a field (131 atoms): 2,089 s on 16 vCPUs (Intel Xeon).", "a core hole of a slab in VASP, in PBEsol and then r²SCAN and then HSE06, 6 runs (131 atoms): 1,800 to 2,414 s each on 16 vCPUs (AMD EPYC, Intel Xeon)."]}